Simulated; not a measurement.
{"formula": "Nb2CAs", "space_group": "P6_3/mmc", "property": "the elastic constants, and the bulk, shear and Young's moduli", "method": {"name": "small strains, starting from the crystal as relaxed in PBE+D3", "program": "our DFT code", "run_in": "PBE+D3", "as_run": ["Our DFT code strained the relaxed crystal, in PBE+D3."], "in_general": "The cell is strained slightly along each independent direction, its atoms are relaxed, and the elastic constants are read from the stresses, in the ground state's own method and magnetic order. The moduli are Hill's means for a dense polycrystal at 0 K. They say how a perfect crystal gives at first, and nothing of when it yields or breaks. Our DFT code, VASP or ABINIT gives the forces and stresses, and our own scripts fit the constants to them. Outside our DFT code they also relax the atoms, and they correct VASP's stress for its cutoff."}, "notes": ["Our DFT code strained the relaxed crystal, in PBE+D3."], "structure": {"cell": {"a": 3.295, "c": 11.911}, "sites": [["Nb", "4f", "1/3", "2/3", 0.5947], ["C", "2a", 0, 0, 0], ["As", "2c", "1/3", "2/3", 0.25]], "relaxed_in": "PBE+D3", "starting_structure": "a calculated one from the Materials Project"}, "values": {"bulk_modulus_in_GPa": 222, "shear_modulus_in_GPa": 129, "Young's_modulus_in_GPa": 325}, "notes_on_the_results": {"notes": ["Elastic constants in GPa (atoms relaxed under strains of about 2%, x along a and y in the plane of a and b): C₁₁ = 351, C₁₂ = 115, C₁₃ = 180, C₃₃ = 355, C₄₄ = 185.", "A polycrystal, by Hill's mean: bulk modulus 222 GPa, shear modulus 129 GPa, Young's modulus 325 GPa, Poisson's ratio 0.26."]}, "run_times": {"this_calculation": ["Our DFT code, PBE+D3 relaxation in a fixed cell for the elastic constants, 4 runs (8 atoms, 2,646 k-points): from 10 s (3 steps) to 85 s (5 steps) on 16 vCPUs, summing to 2.3 min."]}}